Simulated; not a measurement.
{"formula": "Ni3TiSe2S2", "space_group": "Cmm2", "property": "band gap", "method": {"name": "HSE06, without phonons or spin–orbit coupling", "program": "dft", "known_error": "In our tests on 44 magnetic insulators of 3d metals, HSE06 missed the measured gap, mostly an edge of absorption, by 0.7 eV on average, and was usually too wide."}, "notes": ["Whether the gap is direct is judged in the zone of the magnetic cell, which is twice as large as the crystal's primitive cell and folds its bands.", "HSE06 can open a false gap in a magnetic chalcogenide, pnictide or intermetallic compound of V, Cr, Fe, Co or Ni that is really a metal, or make a real gap far too wide: in one of our tests three times the measured one.", "The remaining notes are on the crystal's structure and ground state.", "r²SCAN's large moments can open a gap in a chalcogenide or pnictide of Fe, Co or Ni that is really a metal, as FeSe is, though a real gap may also be over twice as wide.", "r²SCAN can choose the wrong magnetic order, or give one to a crystal that really has none."], "caution": "The crystal's structure or ground state is in some doubt; see the notes after the results.", "values": {"band_gap_eV": 1.13, "gap_type": "indirect", "least_direct_gap_eV": 1.36}, "structure": {"cell": {"a": 7.458, "b": 7.827, "c": 5.375}, "sites": [["Ni", "2a", 0, 0, 0], ["Ni", "4c", 0.25, 0.25, 0.4588], ["Ti", "2a", 0, 0, 0.5014], ["Se", "4e", 0, 0.2556, 0.7465], ["S", "4d", 0.2444, 0, 0.247]], "relaxed_in": "r²SCAN", "starting_structure": "a calculated one from the Open Quantum Materials Database"}, "ground_state": {"method": "r²SCAN", "program": "dft", "energy_above_hull_meV_per_atom": 99, "band_gap_eV": 0.06, "magnetic_order": "antiferromagnetic"}, "notes_on_the_results": {"notes": ["The remaining notes are on the crystal's structure and ground state.", "In its magnetic order, a distortion strains the crystal by up to 0.5% and shifts atoms by up to 0.03 Å, which is averaged out in the structure that is given."]}, "run_times": {"this_property": ["HSE06 single point with band energies (16 atoms, 24 k-points, bands at 8 k-points, spin-polarised): 3.3 min on 16 vCPUs (AMD EPYC)."]}}